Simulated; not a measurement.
{"formula": "Cu7Ge3", "space_group": "C2/m", "property": "orbital make-up of the electronic states", "method": {"name": "r²SCAN, with Löwdin's projections of the states", "program": "our DFT code", "known_error": "In our tests on 61 crystals, our DFT code and VASP agreed within 0.05 eV on a centre and 1 point on a share nine times in ten, but another choice of orbitals often changes a share by 10 to 60% of itself, and typically moves a centre by 0.1 eV, or by 0.3 for an early metal's d and 0.7 for a metal's p."}, "notes": ["Our DFT code projects the states on free atoms' orbitals, made orthogonal by Löwdin's method, and our own script averages over energy, so counts and shares are approximate.", "A shell's centre is the mean energy of the middle 80% of its filled states, over all its element's atoms, and its marks are the means around their 10% and 90% points. Its count includes its share of the bonds, so a formally empty shell has one too.", "Energies are from the Fermi level, and states are counted down to −12 eV, or −17 for Ge 4s and Ge 4p. A shell may have gaps between its marks, so its centre is a mean and needn't be a level. Weight in a distant band can pull a mark far out, and the centre too.", "Densities of states are of both spins, and are converged to about 5%, except beside narrow peaks and in dips. Those at the Fermi level are averaged over about 0.1 eV, so beside a steep edge they take in its tail.", "The rest of the states lies in shells that aren't named, such as most elements' outer s, or in no orbital, as between the atoms. Most metals' empty p shells aren't projected on, so their neighbours' counts and shares take in part of that weight."], "values": {"filled_shells": {"Cu 3d": {"electrons_per_atom": 9.7, "centre_eV": -3.5, "lower_mark_eV": -4.9, "upper_mark_eV": -2.3}, "Ge 4s": {"electrons_per_atom": 1.6, "centre_eV": -8.93, "lower_mark_eV": -11.9, "upper_mark_eV": -1.7}, "Ge 4p": {"electrons_per_atom": 3.3, "centre_eV": -4.36, "lower_mark_eV": -7.9, "upper_mark_eV": -0.8}}, "states_at_the_fermi_level_per_eV_per_atom": 0.29, "mean_states_per_eV_per_atom_in_ranges_from_the_fermi_level": {"−1.5 to 0 eV": 0.36, "−0.3 to 0 eV": 0.31, "0 to 0.3 eV": 0.29, "0 to 1.5 eV": 0.26}, "shares_at_the_fermi_level_percent": {"Ge 4p": 42, "Cu 3d": 26, "Ge 4s": 10, "the rest": 22}, "states_at_the_fermi_level_per_eV_per_atom_of_its_element": {"Cu 3d": 0.11, "Ge 4s": 0.097, "Ge 4p": 0.4}}, "structure": {"cell": {"a": 13.433, "b": 3.686, "c": 5.265, "beta": 101.75}, "sites": [["Cu", "2a", 0, 0, 0], ["Cu", "4i", 0.2014, 0, 0.6089], ["Cu", "4i", 0.3992, 0, 0.1937], ["Cu", "4i", 0.4042, 0, 0.6947], ["Ge", "2c", 0, 0, 0.5], ["Ge", "4i", 0.1935, 0, 0.1203]], "relaxed_in": "r²SCAN", "starting_structure": "a calculated one from the Alexandria database"}, "ground_state": {"method": "r²SCAN", "program": "our DFT code", "energy_above_hull_meV_per_atom": 87, "magnetic_order": "none"}, "notes_on_the_results": {"notes": ["Within 1.5 eV of the Fermi level the density of states, per eV and atom and averaged over about 0.1 eV, is highest (0.52) at the lower end of that range. Within 1.5 eV of the Fermi level it is lowest (0.23) at +0.90 eV."]}, "run_times": {"this_property": ["Our DFT code, r²SCAN single point with density of states (10 atoms, 700 k-points, 4,693-point k-mesh for the density of states): 84 s on 16 vCPUs (AMD EPYC)."]}}